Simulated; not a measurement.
{"formula": "Mg3Cu8Sn", "space_group": "R3m", "property": "orbital make-up of the electronic states", "method": {"name": "r²SCAN, with Löwdin's projections of the states", "program": "our DFT code", "known_error": "In our tests on 61 crystals, our DFT code and VASP agreed within 0.05 eV on a centre and 1 point on a share nine times in ten, but another choice of orbitals often changes a share by 10 to 60% of itself, and typically moves a centre by 0.1 eV, or by 0.3 for an early metal's d and 0.7 for a metal's p."}, "notes": ["Our DFT code projects the states on free atoms' orbitals, made orthogonal by Löwdin's method, and our own script averages over energy, so counts and shares are approximate.", "A shell's centre is the mean energy of the middle 80% of its filled states, over all its element's atoms, and its marks are the means around their 10% and 90% points. Its count includes its share of the bonds, so a formally empty shell has one too.", "Energies are from the Fermi level, and states are counted down to −12 eV, or −17 for Sn 5s and Sn 5p. A shell may have gaps between its marks, so its centre is a mean and needn't be a level. Weight in a distant band can pull a mark far out, and the centre too.", "Densities of states are of both spins, and are converged to about 5%, except beside narrow peaks and in dips. Those at the Fermi level are averaged over about 0.1 eV, so beside a steep edge they take in its tail.", "These states are calculated without spin–orbit coupling, which would split Sn 5p."], "caution": "Some of these results are doubtful; see the notes after them.", "values": {"filled_shells": {"Cu 3d": {"electrons_per_atom": 9.8, "centre_eV": -3.1, "lower_mark_eV": -4.3, "upper_mark_eV": -2.0}, "Sn 5s": {"electrons_per_atom": 1.7, "centre_eV": -7.54, "lower_mark_eV": -9.9, "upper_mark_eV": -1.6}, "Sn 5p": {"electrons_per_atom": 3.6, "centre_eV": -3.54, "lower_mark_eV": -6.6, "upper_mark_eV": -0.5}}, "states_at_the_fermi_level_per_eV_per_atom": 0.38, "mean_states_per_eV_per_atom_in_ranges_from_the_fermi_level": {"−1.5 to 0 eV": 0.4, "−0.3 to 0 eV": 0.37, "0 to 0.3 eV": 0.35, "0 to 1.5 eV": 0.22}, "shares_at_the_fermi_level_percent": {"Cu 3d": 19, "Sn 5p": 16, "Sn 5s": 1, "the rest": 64}, "states_at_the_fermi_level_per_eV_per_atom_of_its_element": {"Cu 3d": 0.11, "Sn 5s": 0.043, "Sn 5p": 0.72}}, "structure": {"cell": {"a": 4.922, "c": 24.273}, "sites": [["Mg", "3a", 0, 0, 0], ["Mg", "3a", 0, 0, 0.1239], ["Mg", "3a", 0, 0, 0.4978], ["Cu", "3a", 0, 0, 0.3114], ["Cu", "3a", 0, 0, 0.8111], ["Cu", "9b", 0.1662, 0.8338, 0.3954], ["Cu", "9b", 0.1668, 0.8332, 0.8934], ["Sn", "3a", 0, 0, 0.6235]], "relaxed_in": "r²SCAN", "starting_structure": "a calculated one from the Alexandria database"}, "ground_state": {"method": "r²SCAN", "program": "our DFT code", "energy_above_hull_meV_per_atom": 10, "magnetic_order": "none"}, "notes_on_the_results": {"notes": ["Within 1.5 eV of the Fermi level the density of states, per eV and atom and averaged over about 0.1 eV, is highest (0.50) at the lower end of that range. Within 1.5 eV of the Fermi level it is lowest (0.14) at +1.00 eV.", "The rest of the states lies in shells that aren't named, such as most elements' outer s, or in no orbital, as between the atoms. At the Fermi level it is so large that the named shells are a poor description. Most metals' empty p shells aren't projected on, so their neighbours' counts and shares take in part of that weight."]}, "run_times": {"this_property": ["Our DFT code, r²SCAN single point with density of states (12 atoms, 9×9×9 k-mesh, 16×16×16 k-mesh for the density of states): 83 s on 16 vCPUs (AMD EPYC)."]}}